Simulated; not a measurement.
{"material": "amorphous Si₈₃Ca₁₇ oxide", "family": "silicate glasses and oxynitrides", "design": {"base": "Si", "second": "Ca", "second_percent": 17, "third": null, "third_percent": 0, "fourth": null, "fourth_percent": 0, "nitrogen": 0}, "nominal_atomic_percent": {"Ca": 6.01, "O": 64.66, "Si": 29.33}, "method": "One cell of this glass, which learned potentials quenched from the melt and DFT then relaxed. One cell's values scatter about the glass's. Springs kept the hot anions from pairing. So fast a quench leaves more disorder than a real glass has, and the composition may really crystallise or unmix. VASP then calculated the cells in r²SCAN+rVV10 at one k-point, without spin. A cell counts as relaxed if no force is over 0.15 eV/Å. A learned potential proposes how the ions follow a strain or a field, and directions in which it slides are pinned. That can leave one cell's modulus a fifth too high. The moduli are Voigt's averages, an upper bound. Neighbours are counted within 1.32 times the cation's usual distance to its three nearest anions, and their means are over the cations. The mean bond length averages each kind of bond's median. The formation energy is from the elements' crystals and molecules, whose runs had their own cutoff and k-meshes, with no correction. The electrons' responses are plain r²SCAN's. The spectrum is of independent electrons on a finer mesh, with the empty bands raised by HSE06's shift. Tauc's line is fitted where α is 30,000 to 200,000 per cm, and no gap is given where it ends well below the cells' lowest transitions. The index is at 633 nm, from ε∞ in a finite field, with that spectrum's dispersion.", "check_against_measurements": {"summary": "Against measurements on dense films and bulk glasses of oxides and oxynitrides, this method's mean error, and its root-mean-square error in a change, were: density 1% low and 5% (45 cases); Young's modulus 18% low and 21% (29 cases); index 1% high and 3% (34 cases); dielectric constant κ 3% low and 37% (76 cases); Tauc gap 13% low and 23% (31 cases, and 1 with no value). Over amorphous materials of all sorts, they were 1% high and 2% for 50 bond lengths, and 1% high and 13% for 53 coordination numbers. No formation energy or thermal conductivity was compared.", "properties": {"density": {"bar": "met", "least_change_taken_as_resolved": "12%"}, "Young's modulus": {"bar": "missed, with an error in a change of 21% (23% among films), against a bar of 11% and 64% for predicting no change", "least_change_taken_as_resolved": "26%"}, "refractive index": {"bar": "missed, with an error in a change of 4.1% among films, against a bar of 3.5% and 19% for predicting no change", "least_change_taken_as_resolved": "7%"}, "dielectric constant κ": {"bar": "missed, with an error in a change of 37% (45% among films), against a bar of 15% and 90% for predicting no change", "least_change_taken_as_resolved": "57%"}, "Tauc gap": {"bar": "missed, with an error in a change of 23%, against a bar of 9% and 39% for predicting no change", "least_change_taken_as_resolved": "26%"}, "mean bond length": {"bar": "missed, with an error in a change of 2.7% among films, against a bar of 2% and 22% for predicting no change", "least_change_taken_as_resolved": "4%"}, "mean coordination number": {"bar": "missed, with an error in a change of 13% (15% among films), against a bar of 10% and 69% for predicting no change", "least_change_taken_as_resolved": "17%"}}}, "atoms_in_the_cell": {"Ca": 6, "O": 64, "Si": 29}, "density_g_per_cm3": 2.466, "youngs_modulus_gpa": 58.116, "mean_coordination": 4.229, "mean_bond_length_angstrom": 1.781, "formation_energy_ev_per_atom": -3.026, "static_dielectric_constant": 5.409, "refractive_index": 1.531, "tauc_gap_ev": 6.823, "bulk_modulus_gpa": 33.792, "shear_modulus_gpa": 23.948, "electronic_dielectric_constant": 2.316, "hse06_gap_between_levels_at_gamma_ev": 5.057, "failures": [], "structure_from_the_learned_potential": {"cubic_cell_side_angstrom": 11.2, "positions_angstrom": {"Ca": [[9.706, 10.208, 1.056], [8.888, 4.025, 7.923], [0.614, 5.754, 7.087], [1.217, 0.933, 2.316], [4.989, 1.836, 1.001], [5.891, 3.414, 6.36]], "O": [[7.358, 10.019, 3.165], [7.76, 4.725, 6.174], [10.552, 5.622, 1.145], [9.614, 6.134, 7.652], [5.152, 8.582, 2.862], [3.628, 3.672, 9.274], [10.186, 3.971, 10.299], [7.31, 5.008, 3.617], [1.601, 2.013, 9.228], [1.466, 4.383, 0.162], [3.1, 10.466, 10.485], [11.001, 2.422, 1.011], [7.65, 8.011, 7.663], [9.873, 2.359, 5.291], [6.899, 7.04, 5.249], [4.606, 1.605, 5.482], [6.154, 5.726, 0.237], [2.541, 8.267, 6.106], [11.013, 3.712, 7.218], [8.424, 0.286, 5.16], [4.119, 10.125, 5.38], [7.826, 2.161, 7.062], [0.782, 10.642, 0.616], [5.833, 10.481, 1.019], [1.257, 2.725, 5.156], [7.295, 2.524, 4.545], [10.354, 8.073, 0.264], [8.093, 10.21, 10.842], [8.158, 6.589, 9.806], [9.229, 9.047, 4.767], [5.075, 8.112, 6.864], [5.248, 4.976, 7.729], [2.897, 2.42, 7.016], [1.992, 5.954, 4.885], [2.693, 0.97, 4.293], [0.327, 7.863, 4.929], [0.806, 10.768, 9.12], [10.171, 7.836, 2.696], [2.59, 5.631, 7.785], [0.206, 1.127, 7.073], [0.22, 6.217, 9.911], [6.351, 8.225, 10.951], [10.023, 0.657, 2.573], [4.24, 6.067, 3.599], [2.22, 4.57, 2.665], [8.779, 1.89, 0.411], [6.337, 2.936, 2.136], [2.622, 8.06, 3.388], [5.622, 10.373, 9.647], [4.061, 6.14, 9.898], [3.568, 9.954, 7.946], [4.11, 1.154, 9.006], [4.034, 4.404, 0.767], [3.921, 7.009, 1.178], [8.958, 3.227, 2.685], [10.052, 8.291, 8.926], [3.59, 3.761, 4.792], [8.199, 6.951, 1.207], [1.311, 8.567, 10.148], [9.355, 6.345, 4.69], [10.302, 1.505, 9.513], [6.831, 9.568, 5.724], [4.965, 0.051, 3.214], [2.765, 2.272, 1.382]], "Si": [[4.014, 7.435, 2.73], [6.579, 9.833, 10.851], [7.219, 6.878, 11.098], [4.113, 10.75, 9.242], [2.895, 2.352, 5.376], [0.054, 5.022, 10.997], [6.627, 8.114, 6.416], [11.113, 7.811, 10.041], [4.531, 5.846, 0.184], [0.013, 2.518, 6.185], [1.914, 7.589, 4.784], [7.839, 5.736, 4.982], [3.024, 5.036, 3.992], [7.394, 3.437, 3.183], [3.06, 2.352, 8.611], [7.971, 10.053, 4.704], [8.359, 1.839, 5.602], [8.848, 7.254, 8.445], [5.838, 10.02, 2.579], [2.573, 3.854, 1.234], [1.498, 10.16, 10.469], [0.425, 1.054, 8.662], [4.181, 0.327, 4.617], [9.79, 7.018, 1.367], [3.838, 9.107, 6.604], [10.035, 7.744, 4.313], [10.105, 2.42, 10.803], [3.899, 5.178, 8.543], [9.588, 2.012, 1.884]]}}, "structure_relaxed_by_dft": {"cubic_cell_side_angstrom": 11.187, "positions_angstrom": {"Ca": [[9.68, 10.192, 1.178], [8.796, 4.111, 7.88], [0.699, 5.684, 7.2], [1.315, 0.952, 2.255], [4.993, 2.452, 0.421], [5.857, 3.431, 6.316]], "O": [[7.42, 10.001, 3.17], [7.711, 4.741, 6.083], [10.526, 5.669, 1.152], [9.638, 6.177, 7.504], [5.233, 8.496, 3.028], [3.803, 3.575, 9.432], [10.149, 3.972, 10.306], [7.217, 4.996, 3.526], [1.592, 2.135, 9.223], [1.448, 4.471, 0.157], [3.126, 10.334, 10.569], [11.027, 2.458, 1.021], [7.59, 7.967, 7.598], [9.867, 2.38, 5.279], [6.847, 7.045, 5.164], [4.616, 1.567, 5.506], [6.119, 5.665, 0.126], [2.452, 8.203, 6.181], [10.945, 3.709, 7.262], [8.414, 0.3, 5.192], [3.966, 10.113, 5.45], [7.782, 2.222, 7.013], [0.766, 10.612, 0.63], [5.814, 10.234, 1.06], [1.3, 2.761, 5.251], [7.274, 2.515, 4.465], [10.288, 8.09, 0.226], [8.106, 10.13, 10.916], [8.182, 6.478, 9.687], [9.201, 9.024, 4.858], [5.013, 8.05, 6.803], [5.42, 4.893, 7.912], [3.012, 2.437, 7.074], [1.983, 5.923, 4.921], [2.7, 1.0, 4.29], [0.303, 7.841, 4.82], [0.936, 10.823, 9.123], [10.027, 7.938, 2.65], [2.704, 5.35, 7.765], [0.23, 1.142, 7.083], [0.154, 6.225, 9.86], [6.363, 8.138, 10.745], [10.09, 0.693, 2.628], [4.216, 6.004, 3.583], [2.152, 4.511, 2.714], [8.811, 1.85, 0.442], [6.335, 2.925, 1.994], [2.653, 8.039, 3.443], [5.659, 10.38, 9.679], [3.981, 6.164, 9.894], [3.575, 9.863, 8.03], [4.052, 1.092, 9.121], [3.974, 4.538, 0.834], [3.986, 7.117, 1.203], [8.945, 3.255, 2.657], [9.982, 8.309, 8.867], [3.621, 3.748, 4.816], [8.143, 6.894, 1.119], [1.262, 8.556, 10.094], [9.289, 6.331, 4.552], [10.32, 1.489, 9.526], [6.762, 9.573, 5.697], [4.998, 11.131, 3.307], [2.797, 2.332, 1.245]], "Si": [[4.054, 7.424, 2.794], [6.591, 9.753, 10.865], [7.216, 6.8, 10.961], [4.12, 10.666, 9.324], [2.932, 2.343, 5.421], [0.01, 5.053, 10.983], [6.565, 8.096, 6.352], [11.035, 7.831, 9.989], [4.508, 5.943, 0.192], [0.001, 2.535, 6.207], [1.886, 7.558, 4.805], [7.777, 5.736, 4.872], [2.998, 4.998, 4.015], [7.351, 3.422, 3.09], [3.099, 2.345, 8.668], [7.961, 10.055, 4.733], [8.337, 1.874, 5.56], [8.829, 7.241, 8.339], [5.871, 9.941, 2.634], [2.518, 3.904, 1.241], [1.511, 10.126, 10.484], [0.465, 1.097, 8.671], [4.164, 0.293, 4.639], [9.719, 7.049, 1.337], [3.765, 9.059, 6.648], [9.972, 7.75, 4.276], [10.111, 2.412, 10.805], [4.008, 5.09, 8.617], [9.624, 2.025, 1.914]]}}, "run_times": ["melt and quench on the learned potential PET-MAD-S 1.6 (with VASP's single points, to correct its pressure), 6 runs (99 atoms): 3,987 to 6,959 s each on 4 vCPUs (AMD EPYC, Intel Xeon).", "r²SCAN+rVV10 relaxation in VASP, 6 runs (99 atoms): 651 to 2,117 s each on 16 vCPUs (AMD EPYC).", "r²SCAN response to a field in VASP, 4 runs (99 atoms): 923 to 2,072 s each on 16 vCPUs (AMD EPYC, Intel Xeon).", "r²SCAN+rVV10 force constants in VASP, 4 runs (99 atoms): 530 to 941 s each on 16 vCPUs (AMD EPYC).", "r²SCAN+rVV10 elastic constants in VASP, 6 runs (99 atoms): 702 to 1,274 s each on 16 vCPUs (AMD EPYC, Intel Xeon).", "HSE06 levels in VASP, 4 runs (99 atoms): 124 to 214 s each on 16 vCPUs (AMD EPYC).", "r²SCAN optical spectrum in VASP, 4 runs (99 atoms): 613 to 824 s each on 16 vCPUs (AMD EPYC).", "r²SCAN response to a field in VASP (again, by damped steps, as the Born charges had missed their sum rule) (99 atoms): 1,522 s on 16 vCPUs (AMD EPYC)."]}